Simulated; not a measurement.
{"formula": "RbKZrF6", "space_group": "P-31c", "property": "electric field gradients and quadrupole couplings", "method": {"name": "r²SCAN", "program": "dft", "known_error": "In our tests on 74 crystals, 83 quadrupole couplings of various elements lay typically 10% from the measured ones, and within 25% four times in five, though small ones can be far off."}, "notes": ["The gradients are for atoms at rest. Vzz is the tensor's principal value of largest size. A coupling is the size of eQVzz/h, for the isotope's tabulated quadrupole moment Q (Stone, IAEA, INDC(NDS)-0833, 2021).", "The remaining notes are on the crystal's structure and ground state.", "The gap of a halide in r²SCAN is typically 25 to 35% too narrow, by our tests."], "values": {"sites": {"Rb": {"Vzz_1e21_V_per_m2": 2.98, "asymmetry": 0.0, "isotope": "87Rb", "quadrupole_coupling_size_MHz": 9.61, "highest_NQR_line_MHz": 4.81}, "K": {"Vzz_1e21_V_per_m2": 1.78, "asymmetry": 0.0, "Vzz_axis": "along c", "isotope": "39K", "quadrupole_coupling_size_MHz": 2.6, "highest_NQR_line_MHz": 1.3}, "Zr": {"Vzz_1e21_V_per_m2": 3.76, "asymmetry": 0.0, "isotope": "91Zr", "quadrupole_coupling_size_MHz": 16.0, "highest_NQR_line_MHz": 4.8}, "F": {"Vzz_1e21_V_per_m2": 2.11, "asymmetry": 0.23}}}, "structure": {"cell": {"a": 6.448, "c": 10.286}, "sites": [["Rb", "2b", 0, 0, 0], ["K", "2c", "1/3", "2/3", 0.25], ["Zr", "2d", "2/3", "1/3", 0.25], ["F", "12i", 0.0709, 0.4079, 0.6413]], "relaxed_in": "r²SCAN", "starting_structure": "a calculated one from the Alexandria database"}, "ground_state": {"method": "r²SCAN", "program": "dft", "energy_above_hull_meV_per_atom": 44, "magnetic_order": "none"}, "run_times": {"this_property": ["r²SCAN single point with electric field gradients (18 atoms, 144 k-points): 24 s on 4 vCPUs (Intel Xeon)."]}}